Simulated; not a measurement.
{"formula": "In6Ga5Sn", "space_group": "C2/m", "property": "optical response and colour of a metal", "method": {"name": "r²SCAN", "program": "dft", "known_error": "In our tests on 21 metals, its reflectance near 633 nm missed the measured one by 4 percentage points in the median, but by 19 to 28 in copper, TiN and AuAl₂, and in an earlier test by 38 in VN."}, "notes": ["The spectrum is that of independent particles, without local fields or spin–orbit coupling. The free electrons' damping isn't calculated, but taken as 0.1 eV. The transitions between bands are smeared by 0.1 eV, and their lifetimes, which would smooth peaks and dips, are left out.", "A reflectance is a flat surface's at normal incidence, and the colour is that of its mirror reflection in daylight. They and ε are means over polarisations. The film is free-standing and has that mean ε, and the sunlight is AM1.5G. The sphere is far smaller than the wavelength, and a value for a range is a mean over photon energy.", "The lowest plasmon is taken as the first energy at which ε₁ rises through zero with an ε₂ under 2, or under 5 if that zero is sharp. The strongest peak of energy loss can lie far higher. Over 8 eV ε₁ often grazes zero, so the plasmon can be many eV wide, and another zero could have counted. Its energy hasn't been tested against measurement.", "The remaining notes are on the crystal's structure and ground state.", "r²SCAN puts grey tin, the reference for Sn, about 0.1 eV per atom too far below white tin, the metal (against the real difference in Mehl et al., arXiv:2010.07168). So a metal's formation energy can be about 0.1 eV too high for each Sn atom, as our fit to measured intermetallics also finds, with a wide scatter. That changes its energy above the hull only where elemental Sn is a competing phase."], "values": {"unscreened_plasma_energy_of_free_electrons_eV": 7.49, "least_unscreened_plasma_energy_over_polarisations_eV": 6.95, "polarisation_of_plasmon_and_onset": "in the direction in which the crystal conducts best", "lowest_plasmon_eV": 12.17, "interband_onset_eV": null, "reflectance_percent": {"450 nm": 85, "550 nm": 84, "633 nm": 84, "650 nm": 84}, "permittivity_at_633_nm": {"ε1": -37, "ε2": 27}, "interband_ε2": {"0.5 eV": 163, "0.75 eV": 80, "1 eV": 56, "1.25 eV": 49, "1.5 eV": 42, "2 eV": 25, "3 eV": 8.1, "5 eV": 1.5}, "plasmonic_quality_−ε1/ε2_at_633_nm": 1.4, "colour_CIELAB": {"L*": 94, "a*": 0, "b*": 0, "C*": 1}, "sunlight_absorbed_by_an_opaque_piece_percent": 15, "daylight_through_a_10_nm_film_percent": 12, "width_of_hyperbolic_range_eV": 0.0, "absorption_of_a_small_sphere_in_water_um2_per_um3": {"400 to 700 nm": 5.2, "700 to 1350 nm": 1.5}, "mean_interband_ε2_from_800_to_2500_nm": 68}, "structure": {"cell": {"a": 6.486, "b": 10.788, "c": 8.28, "beta": 103.45}, "sites": [["In", "4i", 0.1943, 0, 0.7208], ["In", "8j", 0.2243, 0.1818, 0.2221], ["Ga", "2a", 0, 0, 0], ["Ga", "4g", 0, 0.3759, 0], ["Ga", "4h", 0, 0.2032, 0.5], ["Sn", "2d", 0, 0.5, 0.5]], "relaxed_in": "r²SCAN", "starting_structure": "a calculated one from the Alexandria database"}, "ground_state": {"method": "r²SCAN", "program": "dft", "energy_above_hull_meV_per_atom": 86, "magnetic_order": "none"}, "notes_on_the_results": {"notes": ["The free electrons' plasma energy is 7.49 eV (7.9 nearly perpendicular to the bc plane, 7.6 along b and 7.0 at 3° from c). The plasmon is given for light polarised in the direction in which the crystal conducts best. With the transitions between bands, the lowest plasmon lies at 12.17 eV, where that polarisation's ε₁ rises through zero and ε₂, with the free electrons' part, is 0.16.", "For light polarised in the direction in which the crystal conducts best, the ε₂ of the transitions between bands is already over 1 at 0.3 eV, the lowest energy that is looked at, so no onset is given. A clear window, in which it stays under 1 just above the plasmon, is looked for only where the plasmon lies under 5 eV.", "At 633 nm, depending on the polarisation, the reflectance runs from 83 to 85%, a contrast of 3 points by the unrounded values.", "The absorption of a small sphere of it in water has no strong, clear peak between 0.5 and 5 eV, but rises to 71 μm² per μm³ by 5 eV. The sphere's plasmon needs ε₁ near −3.5 and a small ε₂."]}, "run_times": {"this_property": ["r²SCAN single point with independent-particle optics (12 atoms, 245 k-points, 160 bands, k·p interpolation between the k-points): 82 s on 16 vCPUs (AMD EPYC)."]}}